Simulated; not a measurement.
{"material": "amorphous SiO₂/largely crystalline HfO₂ with an oxide layer of 75% Sr and 25% Ge", "family": "dipole layers between amorphous silica and largely crystalline hafnia", "design": {"dopant": "Ge", "codopant": "Sr", "share": 75}, "added_cations_1e14_per_cm2": {"Ge": 1.81, "Sr": 5.44}, "method": "Learned potentials made this structure. NEP89 quenched the two films, and PET-MAD relaxed them, and then, with every mass set to 25 u, melted the middle of the stack at 5000 K, held it at 3200 K for 4.5 ps, cooled it to 1400 K in 9 ps and then to 100 K, and relaxed it. r²SCAN at 500 eV (PAW, Γ point, dipole correction) then relaxed it for up to 12 steps, towards 0.12 eV/Å. Atoms tagged 0 stayed where the potentials put them, and those tagged 2 moved as one body. The undoped stacks' and crystalline oxides' values were calculated beforehand in the DFT code, with the same PAW files. A threshold shift is the vacuum step of a blank, which is the same stack with a layer of HfO₂, less this stack's.", "check_against_measurements": "This method missed its check: for six elements, differences between mean shifts were 0.32 V off, where 0.25 was allowed and predicting no change gives 0.44. That supports a large change's direction, and not its size. The other quantities are unchecked. No measured shift was compared for Ge. Measured with Sr alone, in other stacks: the most negative of five caps of unknown dose (Kirsch et al., Applied Physics Letters, 2008), whose shifts were 0.25 to 0.6 V in size (Sivasubramani et al., VLSI Symposium 2007).", "limits": "There is no silicon channel, gate metal or fixed charge, and the layer was put at the interface by hand. The potentials have no explicit long-range electrostatics. PET-MAD's energies favour large dipoles more than r²SCAN's do, so it probably exaggerates differences between layers. The slab's free faces can set its gap. The melt's height is fixed by an assumed volume for each oxide, which the added thickness mostly repeats.", "note": "This is one small glass. Its step scatters from glass to glass by 0.6 to 1.2 V, depending on the layer, so only the mean of many is a prediction. A state's shares are as the DFT code divides it among the atoms, and another division would give other shares.", "zero_of_the_shifts": "The blank only adds HfO₂ to HfO₂, which should shift nothing, yet its vacuum step lies 0.26 ± 0.05 V from that of the stack with no layer, for an unknown cause. So the zero of these shifts is unsure by about that much, and those from the blank were mostly more negative than the measured ones.", "threshold_shift_of_all_cells_V": {"mean": -0.923, "standard_error": 0.083, "cells": 128, "mean_from_the_stack_with_no_layer": -0.659}, "r2SCAN": {"vacuum_step_hafnia_less_silica_eV": -1.917, "slab_gap_eV": 2.52, "highest_filled_state_shares": {"O": 0.91, "Si": 0.01, "Hf": 0.0, "Sr": 0.08, "Ge": 0.0}, "lowest_empty_state_shares": {"O": 0.41, "Si": 0.0, "Hf": 0.58, "Sr": 0.0, "Ge": 0.01}, "threshold_shift_V": 1.37, "largest_force_left_eV_per_angstrom": 0.071, "dopants": {"Ge": {"effective_coordination_number": 4.47, "oxygen_bond_angstrom": 1.8, "share_of_its_oxygens_on_Si": 0.25, "share_of_its_oxygens_on_Hf": 0.62}, "Sr": {"effective_coordination_number": 5.3, "oxygen_bond_angstrom": 2.52, "share_of_its_oxygens_on_Si": 0.71, "share_of_its_oxygens_on_Hf": 0.38}}, "Si_O_Si_bridges": 42, "oxygens_on_one_Si": 12, "O_O_bonds": 0}, "structure_from_the_learned_potentials": {"cell_angstrom": [10.5, 10.5, 29.0], "elements": "O O Si Si O O O O O Si O O O Si Si Si O O Si O Si O O Si O Si O Si O O O O O O O Si Si O Si O Si Si Si O O O Si Si O Si O O O O Si O O Si O O O O O O Si O O O O O Si O Hf O O O O Hf Hf Hf O O O O O Hf O Hf O Hf O O O O Hf Hf O O Hf O O O Hf Hf Hf O O O O Hf O O Hf O O Hf Hf O O O O O O O O Hf O Hf O O O O Hf O O O Hf Hf O Hf O O Hf O Sr O O O O Sr O Sr O Sr O Sr O Ge Ge Sr O O", "tags": "010111000101001111101011001110110110000000100001010000011011101101010011221212221111212121112222121211121222112221121122122111121112122122211212111111111111111111", "positions_angstrom": [[4.548, 9.423, 6.206], [9.913, 3.501, 9.2], [1.286, 8.733, 8.815], [0.501, 2.431, 9.738], [5.293, 9.087, 16.805], [2.626, 2.865, 17.12], [8.358, 1.677, 8.376], [8.595, 7.397, 7.669], [8.01, 4.345, 7.481], [4.728, 5.54, 9.967], [7.079, 8.586, 5.716], [0.106, 1.273, 10.822], [4.397, 6.359, 8.592], [4.321, 5.8, 7.096], [1.314, 0.164, 14.481], [1.172, 2.645, 16.394], [8.882, 8.785, 9.704], [8.83, 3.835, 11.534], [8.912, 5.417, 11.572], [0.946, 1.65, 8.358], [9.344, 7.353, 9.114], [2.76, 8.645, 8.127], [5.935, 1.52, 9.594], [4.27, 3.007, 13.751], [8.089, 6.135, 5.49], [7.242, 4.876, 6.136], [7.658, 0.317, 11.006], [4.715, 2.567, 9.448], [1.242, 1.74, 14.997], [6.336, 0.711, 5.234], [5.692, 6.519, 10.786], [3.429, 5.098, 10.854], [6.229, 2.314, 7.273], [7.441, 8.323, 11.874], [4.473, 1.448, 13.989], [0.662, 1.818, 6.747], [0.393, 9.435, 6.14], [3.767, 2.085, 8.208], [6.037, 2.273, 5.676], [2.039, 2.406, 6.171], [8.977, 3.139, 7.945], [6.831, 1.205, 8.274], [0.575, 10.343, 11.434], [0.237, 0.528, 5.841], [6.647, 10.227, 7.653], [4.456, 2.57, 5.535], [3.451, 2.866, 6.79], [8.323, 9.428, 11.074], [1.895, 8.942, 5.698], [2.908, 3.643, 11.351], [9.952, 2.892, 6.662], [6.951, 3.549, 5.164], [3.434, 4.455, 7.072], [9.718, 8.455, 5.547], [8.378, 7.651, 6.082], [3.853, 2.435, 10.801], [1.475, 3.379, 10.637], [3.227, 8.516, 6.553], [9.771, 9.523, 11.962], [10.153, 5.872, 12.487], [1.4, 0.128, 12.838], [3.613, 6.975, 6.226], [7.564, 5.91, 12.49], [5.322, 4.088, 9.435], [6.135, 9.835, 6.155], [8.851, 6.172, 10.097], [0.512, 7.299, 8.991], [5.48, 7.405, 13.36], [0.296, 9.447, 7.753], [5.799, 5.492, 6.53], [6.42, 7.053, 12.154], [1.369, 9.514, 10.269], [1.428, 0.111, 22.306], [5.263, 8.865, 21.827], [7.422, 8.927, 18.359], [0.06, 0.114, 23.779], [1.832, 7.146, 20.198], [9.265, 1.86, 23.407], [1.428, 7.111, 22.305], [9.265, 8.859, 23.409], [7.54, 9.175, 15.163], [1.672, 3.296, 20.102], [1.937, 0.464, 20.167], [4.314, 1.147, 18.687], [5.308, 7.114, 23.785], [4.4, 7.374, 17.648], [8.12, 0.11, 23.835], [2.308, 5.335, 19.357], [2.54, 1.861, 22.023], [7.44, 7.84, 16.525], [2.527, 8.112, 17.603], [5.433, 4.106, 17.767], [0.061, 7.113, 23.78], [8.12, 3.611, 23.833], [4.013, 8.859, 23.41], [6.677, 7.111, 22.311], [0.467, 5.429, 18.569], [0.013, 5.366, 21.822], [0.261, 1.802, 19.524], [7.788, 1.861, 22.023], [4.299, 6.286, 19.352], [6.58, 0.298, 20.239], [8.804, 5.313, 19.683], [1.428, 3.611, 22.306], [9.253, 8.864, 19.189], [8.12, 7.11, 23.836], [5.309, 0.112, 23.784], [7.789, 5.362, 22.022], [0.312, 1.826, 17.511], [3.612, 2.057, 20.174], [7.791, 8.86, 22.023], [5.309, 3.612, 23.785], [4.012, 5.36, 23.411], [8.496, 5.153, 17.798], [0.728, 7.033, 15.588], [4.013, 1.859, 23.412], [5.738, 10.226, 18.406], [3.978, 3.957, 19.886], [0.014, 8.865, 21.823], [5.262, 5.365, 21.828], [5.825, 6.592, 16.525], [0.06, 3.612, 23.778], [2.868, 3.612, 23.833], [7.065, 1.269, 17.803], [9.298, 3.168, 19.708], [7.658, 1.853, 19.559], [9.525, 7.96, 17.321], [6.678, 0.11, 22.312], [4.322, 8.931, 19.205], [6.625, 3.535, 20.175], [6.855, 6.069, 19.705], [2.868, 0.11, 23.834], [2.368, 8.958, 19.525], [0.013, 1.866, 21.821], [2.542, 8.861, 22.019], [9.251, 0.479, 19.682], [9.264, 5.36, 23.408], [6.676, 3.611, 22.311], [5.262, 1.866, 21.827], [10.075, 5.718, 16.689], [0.639, 9.446, 18.517], [2.867, 7.11, 23.833], [0.916, 8.708, 16.513], [2.54, 5.361, 22.021], [10.454, 3.538, 13.333], [2.391, 9.749, 15.26], [4.307, 3.92, 15.184], [3.05, 5.51, 17.36], [2.797, 3.437, 12.964], [4.908, 9.556, 14.392], [0.424, 4.004, 15.924], [6.758, 4.785, 14.746], [8.3, 2.705, 14.275], [8.47, 0.952, 15.728], [9.255, 7.18, 20.098], [9.419, 7.786, 13.739], [8.51, 6.379, 15.494], [3.929, 4.055, 16.862], [5.528, 4.912, 19.46], [7.141, 2.308, 12.097], [10.444, 9.957, 15.08], [5.422, 3.751, 12.938]]}, "structure_after_r2SCAN": {"cell_angstrom": [10.5, 10.5, 29.0], "elements": "O O Si Si O O O O O Si O O O Si Si Si O O Si O Si O O Si O Si O Si O O O O O O O Si Si O Si O Si Si Si O O O Si Si O Si O O O O Si O O Si O O O O O O Si O O O O O Si O Hf O O O O Hf Hf Hf O O O O O Hf O Hf O Hf O O O O Hf Hf O O Hf O O O Hf Hf Hf O O O O Hf O O Hf O O Hf Hf O O O O O O O O Hf O Hf O O O O Hf O O O Hf Hf O Hf O O Hf O Sr O O O O Sr O Sr O Sr O Sr O Ge Ge Sr O O", "tags": "010111000101001111101011001110110110000000100001010000011011101101010011221212221111212121112222121211121222112221121122122111121112122122211212111111111111111111", "positions_angstrom": [[4.548, 9.423, 6.206], [9.929, 3.51, 9.179], [1.286, 8.733, 8.815], [0.501, 2.434, 9.73], [5.295, 8.89, 16.648], [2.585, 2.723, 17.087], [8.358, 1.677, 8.376], [8.595, 7.397, 7.669], [8.01, 4.345, 7.481], [4.74, 5.525, 9.952], [7.079, 8.586, 5.716], [0.117, 1.28, 10.832], [4.397, 6.359, 8.592], [4.321, 5.8, 7.096], [1.372, 0.047, 14.412], [1.16, 2.506, 16.304], [8.894, 8.743, 9.714], [8.856, 3.741, 11.453], [8.946, 5.322, 11.504], [0.946, 1.65, 8.358], [9.352, 7.321, 9.103], [2.76, 8.645, 8.127], [5.941, 1.518, 9.594], [4.258, 2.886, 13.668], [8.089, 6.135, 5.49], [7.242, 4.876, 6.136], [7.584, 0.217, 11.004], [4.72, 2.559, 9.439], [1.311, 1.616, 14.923], [6.336, 0.711, 5.234], [5.731, 6.481, 10.764], [3.448, 5.088, 10.852], [6.229, 2.314, 7.273], [7.499, 8.226, 11.892], [4.433, 1.324, 13.895], [0.662, 1.818, 6.747], [0.393, 9.435, 6.14], [3.767, 2.085, 8.208], [6.037, 2.273, 5.676], [2.039, 2.406, 6.171], [8.977, 3.139, 7.945], [6.831, 1.205, 8.274], [0.578, 10.331, 11.408], [0.237, 0.528, 5.841], [6.647, 10.227, 7.653], [4.456, 2.57, 5.535], [3.451, 2.866, 6.79], [8.321, 9.367, 11.079], [1.895, 8.942, 5.698], [2.91, 3.63, 11.324], [9.952, 2.892, 6.662], [6.951, 3.549, 5.164], [3.434, 4.455, 7.072], [9.718, 8.455, 5.547], [8.378, 7.651, 6.082], [3.84, 2.418, 10.774], [1.477, 3.391, 10.609], [3.227, 8.516, 6.553], [9.77, 9.526, 11.948], [10.201, 5.761, 12.404], [1.455, 0.056, 12.778], [3.613, 6.975, 6.226], [7.606, 5.788, 12.431], [5.33, 4.077, 9.421], [6.135, 9.835, 6.155], [8.859, 6.114, 10.053], [0.512, 7.299, 8.991], [5.551, 7.251, 13.374], [0.296, 9.447, 7.753], [5.799, 5.492, 6.53], [6.478, 6.948, 12.141], [1.38, 9.516, 10.252], [1.376, -0.11, 22.164], [5.211, 8.644, 21.685], [7.399, 8.712, 18.245], [0.008, -0.106, 23.637], [1.816, 6.946, 20.059], [9.213, 1.639, 23.264], [1.375, 6.89, 22.163], [9.213, 8.638, 23.267], [7.585, 9.063, 15.06], [1.622, 3.086, 19.974], [1.913, 0.254, 20.03], [4.288, 0.924, 18.569], [5.256, 6.893, 23.643], [4.404, 7.164, 17.513], [8.068, -0.111, 23.693], [2.281, 5.135, 19.233], [2.488, 1.64, 21.881], [7.444, 7.69, 16.377], [2.536, 7.95, 17.473], [5.407, 3.89, 17.67], [0.009, 6.892, 23.638], [8.068, 3.39, 23.691], [3.96, 8.638, 23.268], [6.625, 6.89, 22.169], [0.459, 5.239, 18.428], [-0.039, 5.146, 21.68], [0.223, 1.596, 19.379], [7.736, 1.64, 21.881], [4.264, 6.079, 19.232], [6.543, 0.078, 20.105], [8.765, 5.099, 19.53], [1.376, 3.39, 22.164], [9.238, 8.654, 19.052], [8.067, 6.889, 23.694], [5.256, -0.108, 23.642], [7.737, 5.141, 21.88], [0.259, 1.665, 17.369], [3.558, 1.842, 20.03], [7.739, 8.639, 21.881], [5.257, 3.392, 23.643], [3.96, 5.139, 23.269], [8.478, 4.97, 17.647], [0.74, 6.886, 15.479], [3.961, 1.638, 23.27], [5.724, 10.012, 18.257], [3.939, 3.742, 19.77], [-0.039, 8.644, 21.681], [5.21, 5.144, 21.686], [5.869, 6.385, 16.459], [0.008, 3.391, 23.636], [2.815, 3.391, 23.691], [7.043, 1.061, 17.678], [9.26, 2.952, 19.558], [7.62, 1.634, 19.435], [9.517, 7.8, 17.186], [6.625, -0.111, 22.17], [4.333, 8.702, 19.072], [6.6, 3.326, 20.044], [6.817, 5.857, 19.594], [2.816, -0.111, 23.692], [2.372, 8.752, 19.383], [-0.039, 1.645, 21.679], [2.489, 8.64, 21.877], [9.223, 0.268, 19.543], [9.212, 5.14, 23.266], [6.624, 3.39, 22.169], [5.209, 1.645, 21.685], [10.072, 5.567, 16.554], [0.631, 9.25, 18.399], [2.815, 6.89, 23.691], [0.934, 8.558, 16.398], [2.488, 5.14, 21.879], [10.489, 3.409, 13.232], [2.432, 9.598, 15.171], [4.298, 3.762, 15.108], [3.038, 5.353, 17.225], [2.788, 3.37, 12.926], [4.943, 9.451, 14.255], [0.434, 3.862, 15.804], [6.776, 4.622, 14.697], [8.338, 2.613, 14.206], [8.501, 0.832, 15.635], [9.228, 6.964, 19.945], [9.492, 7.673, 13.646], [8.527, 6.24, 15.353], [3.907, 3.883, 16.767], [5.489, 4.705, 19.337], [7.159, 2.247, 12.034], [10.49, 9.847, 14.986], [5.417, 3.635, 12.87]]}, "run_times": ["melt and quench of 2 cells with the learned potential PET-MAD, 64 runs (162 atoms): 2,434 to 6,188 s each on 4 vCPUs (AMD EPYC, Intel Xeon).", "r²SCAN relaxation, 128 runs (162 atoms): 106 to 1,242 s each on 16 vCPUs (AMD EPYC, Intel Xeon).", "HSE06 single point, 4 runs (162 atoms): 413 to 866 s each on 16 vCPUs (AMD EPYC, Intel Xeon)."]}